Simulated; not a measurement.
{"film": "Mo", "face": "Mo(110)", "precursor": "MoBr4", "co_reactants": ["N2H4"], "about": "A calculated cycle of thermal atomic layer deposition (ALD), in growth on one face of the film itself, so it says nothing of nucleation on another material. Its values are calculated, and use a measurement only where they say so. The precursor and the process may never have been tried, and volatility wasn't calculated. * marks an adsorbed species, (g) a gas and (s) a solid. Formulas show which atoms are joined, and no multiple bonds.", "caveat": "In rev-vdW-DF2's tests of this slab with Cl, CO and an adatom, a finer k-mesh than the energies' moved an energy of adsorption by up to 0.03 eV (1.5%), a wider cell (where the site was the same) by 0.02 eV (0.8%), and more held layers by 0.02 eV (0.9%), where the percentages are of those energies' mean size.", "series": ["Thermal ALD on Mo(110) with N2H4, in which the metal's precursor changes", "Thermal ALD on Mo(110) from MoBr4, in which the co-reactant changes", "Thermal ALD from MoBr4 and N2H4, in which the film or its face changes"], "conditions": "MoBr4 at 10 Pa for 2 s, then N2H4 at 100 Pa for 10 s, each followed by 5 s in vacuum.", "method": {"slab": "The slab was cut from the crystal at rev-vdW-DF2's lattice (a = 3.149 Å), and is 6.7 Å thick, with its lowest 50% of atoms held.", "dft": "Plane-wave PAW DFT in our DFT code. Each adsorbed fragment and each step was calculated alone on a slab about 11 to 14 Å wide. Learned potentials proposed poses and paths, and rev-vdW-DF2 gave the structures and the adsorbates' harmonic vibrations. r²SCAN+rVV10, optB88-vdW and RPBE are single points on those. optB88-vdW is close kin to rev-vdW-DF2, so their agreement shows little. RPBE has no dispersion, and can leave a molecule unbound on those structures, which acts as a false barrier to its landing, so its kinetics means little for bulky precursors.", "network": "The steps were listed by rule: the loss of each ligand, the scissions of small fragments, chosen transfers of H and of ligands, and the ways to volatile products. A step outside that list may be faster. A metal complex or silane that any of our cycles doses is taken only in the pose in which it lands, even where a step makes it on the face. Some have a form that is lower by 0.2 to about 2 eV, so such a step can be far too slow.", "rates": "Harmonic transition-state theory, on the adsorbates' own modes less a saddle's lowest, with those under 50 cm⁻¹ raised to that, and ideal gases with their full entropy. There's no tunnelling, and equivalent paths count once. Diffusion and a molecule's landing in its adsorbed state are assumed to have no barrier. An atom joins or leaves a solid, with no barrier, as a bare adatom. On a flat face a lone one usually lies well above the solid, so the last ligand may leave more easily at a real step or island. A metal atom can also do so with one of the face's O, as at a kink, and in a further run with one halogen. Either can give etching, which may or may not be real. Where DFT's layers of a compound film's own elements, or of Al or Zn, gather into islands, atoms also pass straight between those and the solids, which can speed etching as well as growth, though a step's values are a lone adatom's. Other atoms first have to leave theirs.", "simulation": "Our own mean-field rate equations, with 15 sites a nm² and nothing fitted to measurements, ran from the clean face for up to 100 cycles. Residues can go on building up for thousands, so even a growth that isn't marked as still changing may later fall, or stop. By-products never return, one with a metal, Si or B but no C or H leaves no faster than its vapour pressure in that functional allows (where it isn't also a reactant, and the calculated solids and 100 Pa of O2 can make it up; RPBE's is often many powers of ten above the others', and can give false etching), and the face keeps its structure. In a cycle, residues stay on top and block the face, and a solid that their chemical potentials favour is only noted. The precursor was also run by itself, on the steps that all its cycles on this face share, and once more with its metal's carbides, nitrides, oxides and phosphides free to grow and one atomic layer of the film within reach. Any carbon of its own can also become graphite, with no barrier, in a third such run, and in no other. In those three its own O, and its N except on a nitride, are crowded as its other fragments are. No other solid has a surface of its own, so the model can miss the growth of an oxide that ends a real window. The cycles ended sooner only where they repeated exactly, or were very slow to integrate. Any others are marked as still changing if their deposit varied by over 5% plus 0.005 atoms a nm² in the last 30, unless they swing. A swing's mean can depend on the time steps. Bare foreign adatoms that are under 1e-20 a site name no solid, unless the face also holds islands of them, or bare carbon chains.", "crowding": "A fragment's binding weakens as in DFT's layers of it, or of one with the same two or more atoms other than H, and steeply beyond the densest, which a small cell can make too sharp for a large ligand. Any other, and NH3, is raised by the layer's spreading pressure times its van der Waals footprint, and if it's volatile by at most its binding. Any attraction in DFT's layers is left out, unless single atoms gather into islands. A gas with a calculated vapour pressure counts as volatile above 1e-4 Pa, a sharp switch that can itself start or stop the growth. Only this cycle's own layers lend their curves, so another cycle on this face may crowd the same fragment differently. A molecule that may lie on top of the layer takes almost no room, so one that evaporates slowly can pile up past a layer. A metal complex's saddle is raised as its reactants are, and any other by the mean of its two sides. There are no hydrogen bonds between unlike species, so NH3 and H2O are hindered too much. In 5678 of our rev-vdW-DF2 calculations of a fragment or a saddle in a layer of another, made after this rule was chosen, the mean rise was 0.52 eV, and 0.80 eV by this rule, whose mean error was 0.50 eV (77% of the rises' mean size). 40% of those layers were of O, CO, Cl or F, and 75% on pure metals. A full layer can jam, since a step's products need their whole size in it, which can give a false lack of growth. Growth can be very sensitive to those sizes: making one residue 7% smaller cut one cycle's a hundredfold, and giving fragments that differ only in H their own sizes, in place of one, moved some onsets by over 200 K, in several functionals alike. The model also assumes that H crowds only H, that bare metal atoms crowd only each other, that a co-reactant's own O, N, halogen, Si, B, Al or Zn species crowd only each other (but for O beside a halide or oxide precursor), and that all the rest crowd each other. In DFT's layers those groups do crowd each other. The assumption stands in for a real layer's defects and for reactions on top of it, so the groups' amounts can add up to more than a real face holds. One further run has a single group."}, "checks_against_measurements": ["This model missed our pass mark against published processes (70% of each outcome right, and temperatures within 50 K, better than guessing their median and 75% in order). So did an earlier version, whose cases guided its changes. It ran at its own doses, on flat faces, and is fitted to no case, but wasn't built blind to any. Growth counted, self-limited or not, at any temperature that the paper tried, unless one foreign solid stayed favoured. The figures are rev-vdW-DF2's. Its new cases are too few for a pass. Of 6 processes that grew the metal, it grew it in 3, but all of those are just old cases with one more dose. In 6 that grew an oxide or a nitride, it grew no metal, but nothing else either. For 7 precursors, its temperatures of decomposition were a mean 219 K from the published ones (42% of the absolute temperature; +162 K with its sign), or 120 K (23%; +40 K) if their carbon can become graphite, against 85 K for guessing their median. Many of the published ones are only upper bounds, and one is disputed. On the old cases, which are no test of the changes, it grew the metal in 19 of the 24 that did (RPBE in 4, and rev-vdW-DF2 in 2 if every adsorbate crowds every other), and wrongly in 3 of the 11 that didn't. It was off by 78 K (16%; +58 K) in 18 lowest reported temperatures of growth, against 47 K for guessing, and by 267 K (50%; +255 K) in 8 of decomposition, or 126 K (24%; +37 K) with graphite, against 86 K. Temperatures outside 50 to 650 °C count as those ends, and without graphite 9 of the 15 precursors didn't decompose below 650 °C. Most of the processes that grew the metal burn the ligands of Ru, Rh or Ir, and none confirms the model's growth from a chloride, or of a silicide or an aluminide.", "Against the tabulated enthalpies of 26 whole reactions of 12 precursors (halides, carbonyls and RuO₄), for each molecule of precursor, the mean absolute error was 1.57 eV (47% of the mean size) in rev-vdW-DF2, 1.59 (47%) in r²SCAN+rVV10, 1.94 (57%) in optB88-vdW and 1.76 (52%) in RPBE. Every one was too far uphill in every method, so the methods' spread doesn't show this error. VASP repeated three of them in all but RPBE, and was a further 0.05 to 0.36 eV uphill (2% to 13% of the error). In rev-vdW-DF2, 93 differences between them of over 0.3 eV (5.1 on average) were 15% off, and 95% had the right sign. So rev-vdW-DF2 missed our pass mark (0.5 eV and 15%). For 3 that burn two precursors' ligands, the mean absolute error was 5.53 eV (8.9% of the mean size) in rev-vdW-DF2, 4.46 (7.1%) in r²SCAN+rVV10, 5.67 (9.1%) in optB88-vdW and 4.88 (7.8%) in RPBE. So rev-vdW-DF2 missed our pass mark (the same).", "Against 15 barriers of small molecules on Ru, Rh, Ir and NiAl, derived from measurements (three are those of functionals that match molecular beams, one of them RPBE), the mean absolute error was 0.41 eV (46% of the mean size) in rev-vdW-DF2, 0.50 (55%) in r²SCAN+rVV10, 0.35 (39%) in optB88-vdW and 0.16 (18%) in RPBE. On average rev-vdW-DF2 put the 7 from the gas 0.56 eV (77%) too low, the 5 splittings on the surface 0.29 eV (31%) too low and the 3 recombinations 0.28 eV (22%) too high. In rev-vdW-DF2, 29 differences between them of over 0.2 eV (0.87 on average) were 58% off, and 86% had the right sign. So rev-vdW-DF2 missed our pass mark (0.2 eV and 25%, with differences under 50% off and 85% right in sign). RPBE met it. Trends between faces are barely tested. No measured case had a halogen, a precursor or a large ligand, or was on Mo or a silicide.", "Against 9 binding energies of H, O and small molecules on Ru, Rh and Ir, derived from measurements, the mean absolute error was 0.33 eV (29% of the mean size) in rev-vdW-DF2, 0.49 (43%) in r²SCAN+rVV10, 0.33 (29%) in optB88-vdW and 0.29 (25%) in RPBE. In rev-vdW-DF2, all of them were too strong. RPBE's error is mostly that of NH₃ and two alkanes, which it binds too weakly or not at all. In rev-vdW-DF2, 7 differences between them of over 0.2 eV (0.61 on average) were 25% off, and 100% had the right sign. So rev-vdW-DF2 missed our pass mark (0.2 eV and 25%, with differences under 50% off and 85% right in sign). Trends between faces are barely tested. No measured case had a halogen, a precursor or a large ligand, or was on Mo or a compound."], "this_network": {"fragments": 20, "steps": {"with a saddle": 21, "with no saddle on their lowest proposed path": 2, "with an estimated top": 4, "dropped, since a fragment of theirs falls apart by itself": 2, "left out for want of a value": 1}, "layers": 6, "left_out": ["NH3* + Br* → NH2* + HBr*"]}, "how_steps_are_given": "Each functional's list is the reaction energy and the barrier (electronic, in eV), and log10 of the rate constant per second at 200, 300 and 400 °C. All are for the bare face, and count from reactants that lie apart, so crowding changes them. A rate is the constant times each reactant's coverage, and a landing's is for one site at its dose's pressure. The bonds and the prefactor are rev-vdW-DF2's, and the prefactor goes with the electronic barrier at 300 °C. The lists of fastest steps rank only scissions, chosen transfers and desorption, and not additions or most other reverse steps, which may be faster.", "cycle": {"simulation": "rev-vdW-DF2's at 400 °C", "outcome": "no growth of Mo, with solid MoN favoured", "route": "A closed route for one unit of film, which doesn't run at any useful rate. It's pieced together from the commonest steps in any of that simulation's cycles, with a preference for taking up a co-reactant and for ordinary by-products.", "net": {"reaction": "MoBr4(g) + N2H4(g) → Mo(s) + N2(g) + 4 HBr(g)", "electronic energy, and free energy at 200, 300 and 400 °C with each gas at 1 bar, in eV": {"rev-vdW-DF2": [0.61, -1.71, -2.08, -2.46], "r²SCAN+rVV10": [1.16, -1.15, -1.53, -1.9], "optB88-vdW": [0.83, -1.49, -1.86, -2.24], "RPBE": [0.64, -1.68, -2.05, -2.43]}, "agreement": "The functionals agree on the sign at 300 °C, where they differ by up to 0.55 eV, or 29% of its mean size.", "by_other_methods": {"about": "Enthalpy at 298 K, partly from measurement. The gases and the solid's free atoms are in each method, in Gaussians, with rev-vdW-DF2's vibrations. The atoms condense by their elements' measured enthalpies of sublimation (CRC Handbook, 2000), and a compound forms from its elements in rev-vdW-DF2. It has no spin–orbit coupling, whose lowering of a heavy atom would put deposition further downhill. No rate or simulation uses it. Against the tabulated enthalpies of 12 reductions of gaseous halides and oxides by H₂, the mean absolute error was 0.46 eV (20% of the mean size) in ωB97M-V, 0.55 (23%) in ωB97M(2) and 0.35 (15%) in CCSD(T). So ωB97M-V missed our pass mark (0.5 eV and 15%). On the 26 reactions by which the slabs' methods were checked, the mean absolute error was 0.72 eV (21% of the mean size) in ωB97M-V, 0.85 (25%) in ωB97M(2) and 0.32 (9.4%) in CCSD(T). On the 3 that burn ligands, the mean absolute error was 1.68 eV (2.7% of the mean size) in ωB97M-V, 1.68 (2.7%) in ωB97M(2) and 0.32 (2.1%) in CCSD(T) (on the 1 that gave a value). No scored case had Rh or Ir.", "enthalpy_at_25_°C_eV": {"CCSD(T)": -1.16, "ωB97M-V": -1.09, "ωB97M(2)": -0.79}}}, "doses": [{"dose": "MoBr4", "sum": "MoBr4(g) → Mo(s) + 4 Br*", "steps": [{"step": "MoBr4(g) → MoBr4*", "rev-vdW-DF2": [-6.38, 0.0, 3.6, 3.6, 3.5], "r²SCAN+rVV10": [-6.63, 0.0, 3.6, 3.6, 3.5], "optB88-vdW": [-6.23, 0.0, 3.6, 3.6, 3.5], "RPBE": [-4.08, 0.0, 3.6, 3.6, 3.5]}, {"step": "MoBr4* → MoBr2* + 2 Br*, with no saddle by assumption", "note": "Many starts of MoBr4* fell apart as they relaxed on the learned potential PET-MAD, so the simulation lets it split and rejoin with no saddle, beside any path that has one. DFT didn't test that.", "reaction_energy_eV": {"rev-vdW-DF2": -0.76, "r²SCAN+rVV10": -0.69, "optB88-vdW": -0.8, "RPBE": -1.07}}, {"step": "MoBr2* → MoBr* + Br*", "rev-vdW-DF2": [-0.09, 0.23, 10.0, 10.5, 10.8], "r²SCAN+rVV10": [-0.15, 0.16, 10.8, 11.1, 11.3], "optB88-vdW": [-0.06, 0.29, 9.4, 9.9, 10.3], "RPBE": [-0.02, 0.43, 7.9, 8.7, 9.3], "bonds_at_the_saddle": "Mo–Br 3.33 Å", "log10_prefactor": 12.5}, {"step": "MoBr* → Mo* + Br*", "note": "Its lowest proposed path had no saddle. Any further barrier is the height of a pose on that path over the lowest one.", "rev-vdW-DF2": [-0.31, 0.0, 13.0, 13.1, 13.1], "r²SCAN+rVV10": [-0.32, 0.0, 13.0, 13.1, 13.1], "optB88-vdW": [-0.29, 0.0, 13.0, 13.1, 13.1], "RPBE": [-0.22, 0.0, 12.9, 12.8, 12.7], "log10_prefactor": 13.1}, {"step": "Mo* → Mo(s)", "reaction_energy_eV": {"rev-vdW-DF2": -1.12, "r²SCAN+rVV10": -1.18, "optB88-vdW": -1.03, "RPBE": -0.99}}]}, {"dose": "N2H4", "sum": "N2H4(g) + 4 Br* → N2(g) + 4 HBr(g)", "steps": [{"step": "N2H4(g) → N2H4*", "rev-vdW-DF2": [-1.73, 0.0, 5.2, 5.1, 5.1], "r²SCAN+rVV10": [-1.88, 0.0, 5.2, 5.1, 5.1], "optB88-vdW": [-1.71, 0.0, 5.2, 5.1, 5.1], "RPBE": [-0.91, 0.0, 5.2, 5.1, 5.1]}, {"step": "N2H4* → NH2NH* + H*", "rev-vdW-DF2": [-1.25, 0.58, 8.2, 9.0, 9.6], "r²SCAN+rVV10": [-1.34, 0.59, 8.1, 8.9, 9.5], "optB88-vdW": [-1.24, 0.63, 7.7, 8.6, 9.2], "RPBE": [-1.12, 0.69, 7.0, 8.0, 8.7], "bonds_at_the_saddle": "N–H 1.30 Å", "log10_prefactor": 14.1}, {"step": "NH2NH* → NHNH* + H*", "rev-vdW-DF2": [-0.79, 0.97, 5.1, 6.6, 7.6], "r²SCAN+rVV10": [-0.88, 1.0, 4.8, 6.3, 7.4], "optB88-vdW": [-0.76, 1.02, 4.6, 6.1, 7.3], "RPBE": [-0.65, 1.1, 3.8, 5.5, 6.7], "bonds_at_the_saddle": "N–H 1.45 Å", "log10_prefactor": 15.1}, {"step": "NHNH* → 2 NH*", "rev-vdW-DF2": [-2.44, 0.22, 11.5, 11.9, 12.1], "r²SCAN+rVV10": [-2.61, 0.25, 11.3, 11.7, 12.0], "optB88-vdW": [-2.48, 0.2, 11.8, 12.1, 12.3], "RPBE": [-2.42, 0.23, 11.4, 11.8, 12.1], "bonds_at_the_saddle": "N–N 1.80 Å", "log10_prefactor": 13.9}, {"step": "NH* → H* + N*", "times": "2", "rev-vdW-DF2": [-0.2, 1.16, 2.6, 4.5, 5.9], "r²SCAN+rVV10": [-0.25, 1.21, 2.1, 4.1, 5.5], "optB88-vdW": [-0.2, 1.22, 2.0, 4.0, 5.4], "RPBE": [-0.2, 1.19, 2.4, 4.3, 5.7], "bonds_at_the_saddle": "N–H 1.30 Å", "log10_prefactor": 14.8}, {"step": "Br* + H* → HBr*", "times": "4", "rev-vdW-DF2": [2.56, 2.64, -13.7, -8.8, -5.3], "r²SCAN+rVV10": [2.78, 2.86, -16.1, -10.8, -7.0], "optB88-vdW": [2.56, 2.62, -13.5, -8.6, -5.2], "RPBE": [2.48, 2.48, -12.5, -7.8, -4.5], "bonds_at_the_saddle": "Br–H 1.47 Å", "log10_prefactor": 14.4}, {"step": "HBr* → HBr(g)", "times": "4", "rev-vdW-DF2": [0.52, 0.52, 9.7, 10.5, 11.1], "r²SCAN+rVV10": [0.58, 0.58, 9.0, 9.9, 10.6], "optB88-vdW": [0.5, 0.5, 9.8, 10.6, 11.2], "RPBE": [-0.05, 0.0, 13.0, 13.1, 13.1], "log10_prefactor": 15.1}, {"step": "2 N* → N2*", "rev-vdW-DF2": [1.97, 2.59, -13.7, -8.9, -5.6], "r²SCAN+rVV10": [2.1, 2.78, -15.8, -10.7, -7.0], "optB88-vdW": [2.07, 2.63, -14.1, -9.3, -5.8], "RPBE": [2.01, 2.6, -13.8, -9.0, -5.6], "bonds_at_the_saddle": "N–N 1.82 Å", "log10_prefactor": 13.8}, {"step": "N2* → N2(g)", "rev-vdW-DF2": [1.61, 1.61, -0.6, 2.4, 4.4], "r²SCAN+rVV10": [1.8, 1.8, -2.6, 0.7, 3.0], "optB88-vdW": [1.5, 1.5, 0.6, 3.3, 5.2], "RPBE": [0.78, 0.78, 8.3, 9.7, 10.6], "log10_prefactor": 16.5}]}]}, "competing_reactions": {"fastest_steps_of_each_reactant_and_ligand": {"MoBr4*": [{"step": "MoBr4* → MoBr2* + 2 Br*, with no saddle by assumption", "values": "as above"}, {"step": "MoBr4* → MoBr* + 3 Br*", "note": "Its top isn't a converged saddle, but is held where a learned potential's was. In DFT further bonds parted beyond its top. No minimum was found for MoBr3*, whose pieces stand for it.", "rev-vdW-DF2": [-0.85, 0.0, 12.1, 12.1, 12.1], "r²SCAN+rVV10": [-0.84, 0.0, 12.2, 12.1, 12.1], "optB88-vdW": [-0.86, 0.0, 12.1, 12.1, 12.1], "RPBE": [-1.09, 0.0, 12.1, 12.1, 12.1], "log10_prefactor": 12.1}, {"step": "MoBr4* → MoBr4(g)", "rev-vdW-DF2": [6.38, 6.38, -49.0, -37.4, -29.2], "r²SCAN+rVV10": [6.63, 6.63, -51.6, -39.5, -31.0], "optB88-vdW": [6.23, 6.23, -47.4, -36.1, -28.1], "RPBE": [4.08, 4.08, -24.5, -17.1, -12.0], "log10_prefactor": 18.7}], "N2H4*": [{"step": "N2H4* → 2 NH2*", "rev-vdW-DF2": [-2.65, 0.28, 11.2, 11.6, 11.9], "r²SCAN+rVV10": [-2.78, 0.39, 10.0, 10.7, 11.1], "optB88-vdW": [-2.7, 0.24, 11.6, 12.0, 12.2], "RPBE": [-2.57, 0.27, 11.3, 11.7, 12.0], "bonds_at_the_saddle": "N–N 1.79 Å", "log10_prefactor": 14.1}, {"step": "N2H4* → NH2NH* + H*", "values": "as above"}, {"step": "N2H4* → N2H4(g)", "rev-vdW-DF2": [1.73, 1.73, -0.6, 2.5, 4.6], "r²SCAN+rVV10": [1.88, 1.88, -2.1, 1.2, 3.5], "optB88-vdW": [1.71, 1.71, -0.3, 2.6, 4.7], "RPBE": [0.91, 0.91, 8.2, 9.7, 10.7], "log10_prefactor": 17.7}]}, "the_precursor_alone": {"about": "One dose and purge of the precursor on the clean face at 400 °C, in rev-vdW-DF2's simulation.", "gases_given_off_less_taken_up_per_nm2": {"MoBr4(g)": -1.8, "Br2(g)": 0.088}, "left_on_each_nm2": {"Br*": 7.2}, "one_of_its_routes": "MoBr4(g) → Mo(s) + 4 Br*", "steps": [{"step": "MoBr4(g) → MoBr4*", "values": "as above"}, {"step": "MoBr4* → MoBr2* + 2 Br*, with no saddle by assumption", "values": "as above"}, {"step": "MoBr2* → MoBr* + Br*", "values": "as above"}, {"step": "MoBr* → Mo* + Br*", "values": "as above"}, {"step": "Mo* → Mo(s)", "values": "as above"}]}, "by_thermodynamics": {"about": "Each reactant's most favourable overall reaction by itself or with the film, whatever its rate, among the calculated solids and this network's gases, by rev-vdW-DF2's free energy at 300 °C.", "MoBr4": {"reaction": "Mo(s) + MoBr4(g) → 2 MoBr2(s)", "electronic energy, and free energy at 200, 300 and 400 °C with each gas at 1 bar, in eV": {"rev-vdW-DF2": [-2.62, -1.41, -1.17, -0.94], "r²SCAN+rVV10": [-2.61, -1.39, -1.16, -0.92], "optB88-vdW": [-2.76, -1.55, -1.31, -1.08], "RPBE": [-1.09, 0.12, 0.36, 0.59]}, "agreement": "The functionals disagree on the sign at 300 °C, where they differ by up to 1.67 eV, or 167% of its mean size."}, "N2H4": {"reaction": "4 Mo(s) + N2H4(g) → 2 Mo2N(s) + 2 H2(g)", "electronic energy, and free energy at 200, 300 and 400 °C with each gas at 1 bar, in eV": {"rev-vdW-DF2": [-2.49, -3.43, -3.52, -3.62], "r²SCAN+rVV10": [-2.29, -3.23, -3.32, -3.42], "optB88-vdW": [-2.59, -3.53, -3.63, -3.73], "RPBE": [-1.28, -2.22, -2.32, -2.42]}, "agreement": "The functionals agree on the sign at 300 °C, where they differ by up to 1.31 eV, or 41% of its mean size."}}, "decomposition_in_the_gas": {"method": "Single points in Gaussian bases in our DFT code, on PBE0-D3(BJ) structures, for the single steps that a search with the learned potential OrbMol-v2 found likeliest. Saddles have transition-state theory's rates, and bonds that break without one a ceiling, from rejoining at every collision. The rates are for 10 Pa of the vapour in 100 Pa of N2, and are forward ones alone, so less is lost where the products rejoin. Surfaces, chains and routes of several steps aren't counted, and can be far faster. Against 5 measured rates of silanes' and aluminium alkyls' eliminations at high pressure, the rates were off by a mean factor of 18.1 in ωB97M-V, 19.8 in PBE0-D3(BJ) and 86.0 in r²SCAN-D4. As free-energy barriers, in ωB97M-V, 8 differences between them of over 0.2 eV (0.68 on average) were 29% off, and 100% had the right sign. So ωB97M-V missed our pass mark (tenfold, with differences under 50% off and 85% right in sign). No transition metal's rate was checked, nor the slowing at low pressure. These rates aren't in the simulation.", "MoBr4": {"fastest_at_400_°C": "MoBr4 → MoBr3 + Br", "log10 of a ceiling on the calculated channels' forward rate per second at 200, 300 and 400 °C": {"ωB97M-V": [-12.1, -7.7, -4.7], "PBE0-D3(BJ)": [-14.4, -9.6, -6.3], "r²SCAN-D4": [-16.7, -11.4, -7.8], "ωB97M(2)": [-14.8, -9.8, -6.5], "CCSD(T)": [-13.7, -9.0, -5.8]}}, "N2H4": {"fastest_at_400_°C": "N2H4 → 2 NH2", "doubts": ["The total lacks N2H4 → NHNH + H2, which has no rate but may be faster."], "log10 of a ceiling on the calculated channels' forward rate per second at 200, 300 and 400 °C": {"ωB97M-V": [-16.7, -11.6, -8.0], "PBE0-D3(BJ)": [-16.1, -11.1, -7.6], "r²SCAN-D4": [-13.5, -9.0, -5.9], "ωB97M(2)": [-16.8, -11.7, -8.1], "CCSD(T)": [-15.6, -10.7, -7.3]}}}}, "simulated_growth": {"about": "Simulated every 25 °C. Growth is the metal's atoms a nm² in the last cycle, and counts from 0.15. It's unlimited, as in chemical vapour deposition, if it's over 30 or if a dose of the precursor by itself still deposits over a quarter as much after 200 to 1,900 s of it, on the shared steps, which lack any traps or routes that this cycle's add. That deposit may then still be changing, by tenfold or more. What one reactant deposits otherwise is named at about that share, and etching is a net loss of the metal. Such rates assume an endless supply of gas. Self-limited growth needn't be saturated, since the cycle may clear the residues that stop a reactant by itself. A window is where growth is self-limited, the metal's share of the deposit is within 9 at.% of the film's, the precursor doesn't go on depositing with its residues, and no foreign solid is named. One is named only if it's favoured at the end of every dose (in unlimited growth, of the precursor's), among the elements and the incomplete set of compounds, nearly all binary, that were calculated. The face also has to hold over one atom a nm² of each of its foreign elements, even if only in whole ligands, so a solid may be favoured within a window too. Of several, the one that gains most for each of its atoms is named, though another may be more stable. All four functionals put every checked deposition from a halide, a carbonyl or RuO4 too far uphill, by about half of its enthalpy's mean size, so a lack of growth, or etching, may be false even where they agree.", "doubt": "Up to 400 °C the film is etched as MoBr3 in only some functionals (375 to 400 °C in RPBE), so that may be their error. At 375 °C that gas's vapour pressure is about 1e-4 Pa in rev-vdW-DF2, 1e-6 Pa in r²SCAN+rVV10, 1e-5 Pa in optB88-vdW and 1e7 Pa in RPBE. Near or below the simulated amounts of NH* and N*, DFT's layers rebuild the face or react, so their saturation is unsure, and a real face may go on reacting.", "rev-vdW-DF2": {"outcomes": {"50 to 425 °C": "no growth of Mo, with solid MoN favoured", "450 °C": "unlimited growth, with solid Mo2N favoured", "475 to 650 °C": "unlimited growth"}, "°C": [100, 150, 200, 250, 300, 350, 400], "Mo in a cycle": [0, 0, 0, 0, 0, 0.02, 0.054], "Mo from the precursor alone": [0, 0, 0, 0, 0, 0.02, 0.054], "at_400_°C_where_the_cycles_give_no_growth": {"left_on_each_nm2": {"N*": 9.2, "Br*": 7.2}, "most_limiting_step": "2 Br* → Br2(g), in the dose and purge of MoBr4. Its barrier on the bare face is 5.62 eV. Made ten times faster both ways, it raises the growth a few cycles later from 0.054 to 0.2, the most of 19 tried that pile up no residue. Over the last 20 of 200 more cycles the mean growth is 0.2 with that haste, and 0.054 without."}}, "r²SCAN+rVV10": {"outcomes": {"50 to 475 °C": "no growth of Mo, with solid MoN favoured", "500 to 525 °C": "no growth of Mo", "550 to 650 °C": "unlimited growth"}, "°C": [100, 150, 200, 250, 300, 350, 400], "Mo in a cycle": [0, 0, 0, 0, 0, 0, 0], "Mo from the precursor alone": [0, 0, 0, 0, 0, 0, 0], "at_400_°C_where_the_cycles_give_no_growth": {"left_on_each_nm2": {"N*": 11, "Br*": 7.2}, "most_limiting_step": "Br* → Br(g), in the dose and purge of MoBr4. Its barrier on the bare face is 4.24 eV. Made ten times faster both ways, it raises the growth a few cycles later from 0.00015 to 0.0011, the most of 23 tried that pile up no residue. Over the last 20 of 200 more cycles the mean growth is 0.0011 with that haste, and 0.00015 without."}}, "optB88-vdW": {"outcomes": {"50 to 400 °C": "no growth of Mo, with solid MoN favoured", "425 to 450 °C": "no growth of Mo, with solid Mo2N favoured", "475 °C": "unlimited growth, with solid MoBr2 favoured", "500 to 650 °C": "unlimited growth"}, "°C": [100, 150, 200, 250, 300, 350, 400], "Mo in a cycle": [0, 0, 0, 0, 0, 0.0088, 0.022], "Mo from the precursor alone": [0, 0, 0, 0, 0, 0.0088, 0.022], "at_400_°C_where_the_cycles_give_no_growth": {"left_on_each_nm2": {"N*": 8.5, "Br*": 7.2}, "most_limiting_step": "2 Br* → Br2(g), in the dose and purge of MoBr4. Its barrier on the bare face is 5.60 eV. Made ten times faster both ways, it raises the growth a few cycles later from 0.022 to 0.096, the most of 22 tried that pile up no residue. Over the last 20 of 200 more cycles the mean growth is 0.096 with that haste, and 0.022 without."}}, "RPBE": {"outcomes": {"50 °C": "no growth of Mo, with solid Mo2N favoured", "75 to 175 °C": "no growth of Mo, with solid MoN favoured", "200 to 350 °C": "no growth of Mo", "375 to 650 °C": "etching"}, "°C": [100, 150, 200, 250, 300, 350, 400], "Mo in a cycle": [0, 0, 0, 0, 0, -0.1, -1.0], "Mo from the precursor alone": [0, 0, 0, 0, 0, -0.1, -1.0], "at_350_°C_where_the_cycles_give_no_growth": {"left_on_each_nm2": {"N*": 8.0, "Br*": 7.1}}}, "rev-vdW-DF2, if every adsorbate crowds every other": {"50 to 125 °C": "no growth of Mo, with solid MoBr2 favoured", "150 °C": "no growth of Mo", "175 to 250 °C": "no growth of Mo, with solid MoBr2 favoured", "275 to 425 °C": "no growth of Mo, with solid MoN favoured", "450 to 525 °C": "unlimited growth, with solid MoN favoured", "550 to 650 °C": "unlimited growth"}, "rev-vdW-DF2, if a metal atom can join or leave the film with one halogen, as at a kink": {"50 to 425 °C": "no growth of Mo, with solid MoN favoured", "450 °C": "unlimited growth, with solid Mo2N favoured", "475 to 650 °C": "unlimited growth"}}, "one_simulated_cycle": {"about": "Cycle 3 of rev-vdW-DF2's simulation at 400 °C, on each nm². Only the largest amounts are given.", "doses": [{"dose": "MoBr4", "gases_given_off_less_taken_up": {"N2(g)": 0.3, "Br2(g)": 0.11, "MoBr4(g)": -0.056}, "left_after_its_purge": {"N*": 8.6, "Br*": 7.2}}, {"dose": "N2H4", "gases_given_off_less_taken_up": {"H2(g)": 7.5, "N2H4(g)": -3.8, "N2(g)": 3.5}, "left_after_its_purge": {"N*": 9.2, "Br*": 7.2}}]}, "simulated_window_up_to_400_°C": {"rev-vdW-DF2": "none", "r²SCAN+rVV10": "none", "optB88-vdW": "none", "RPBE": "none", "agreement": "No functional has one.", "rev-vdW-DF2, if every adsorbate crowds every other": "none", "rev-vdW-DF2, if the steps whose tops weren't found have no barrier": "none", "rev-vdW-DF2, if a metal atom can join or leave the film with one halogen, as at a kink": "none"}}